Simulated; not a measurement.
{"formula": "Tl3Sm2ErSe6", "space_group": "C2/m", "property": "band gap", "method": {"name": "HSE06, without phonons or spin–orbit coupling, but for the values that name the coupling", "program": "our DFT code", "known_error": "In our tests on six semiconductors with 4f electrons in the core, HSE06's gap was narrower than the measured one, mostly an edge of absorption, by 0.35 eV on average and by up to 0.6."}, "notes": ["Real 4f levels can lie within the gap, and absorb light below it.", "Coordinates of k are in the reciprocal axes of the conventional cell.", "The remaining notes are on the crystal's structure and ground state.", "Sm and Er are calculated as trivalent, with their 4f electrons held in the core, so those moments and levels are left out. Their PAW files are pslibrary's, regenerated with an added f projector that was set by agreement with VASP.", "Sm's empty 4f level may really lie below the conduction band, and narrow the gap.", "The ground state's values with spin–orbit coupling are our DFT code's without it, plus the changes that VASP finds in r²SCAN, since our DFT code can't add it with our PAW files that hold 4f electrons in the core."], "values": {"band_gap_eV": 1.69, "gap_type": "indirect", "valence_top_at": "zone-boundary point k = (0, 0, 0.5)", "conduction_bottom_at": "zone-boundary point k = (0.5, 0.5, −0.5)", "least_direct_gap_eV": 2.22, "least_direct_gap_at": "zone-boundary point k = (0, 0, 0.5)", "band_gap_with_spin_orbit_eV": 1.65, "least_direct_gap_with_spin_orbit_eV": 2.04}, "structure": {"cell": {"a": 7.235, "b": 12.526, "c": 8.053, "beta": 107.42}, "sites": [["Tl", "2a", 0, 0, 0], ["Tl", "4g", 0, 0.3314, 0], ["Sm", "4h", 0, 0.1665, 0.5], ["Er", "2d", 0, 0.5, 0.5], ["Se", "4i", 0.2442, 0, 0.7098], ["Se", "8j", 0.2319, 0.3372, 0.7075]], "relaxed_in": "r²SCAN+rVV10", "starting_structure": "a calculated one from the Alexandria database"}, "ground_state": {"method": "r²SCAN+rVV10", "program": "our DFT code", "energy_above_hull_meV_per_atom": 2, "band_gap_eV": 1.38, "band_gap_with_spin_orbit_eV": 1.34, "magnetic_order_without_4f_moments": "none"}, "notes_on_the_results": {"notes": ["The gap with spin–orbit coupling is HSE06's, less the 0.04 eV that the coupling takes from the gap in VASP's r²SCAN on this structure. That is only an estimate. The least direct gap with it is estimated in the same way. The coupling can't be added in our DFT code, since our PAW files with 4f electrons in the core are only scalar-relativistic."]}, "run_times": {"this_property": ["Our DFT code, HSE06 single point with band energies (12 atoms, 45 k-points, bands at 9 k-points): 6.0 min on 16 vCPUs (Intel Xeon)."]}}